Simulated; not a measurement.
{"material": "amorphous SiO₂/largely crystalline HfO₂ with an oxide layer of 50% Ca and 50% Pr", "family": "dipole layers between amorphous silica and largely crystalline hafnia", "design": {"dopant": "Pr", "codopant": "Ca", "share": 50}, "added_cations_1e14_per_cm2": {"Ca": 3.63, "Pr": 3.63}, "method": "Learned potentials made this structure. NEP89 quenched the two films, and PET-MAD relaxed them, and then, with every mass set to 25 u, melted the middle of the stack at 5000 K, held it at 3200 K for 4.5 ps, cooled it to 1400 K in 9 ps and then to 100 K, and relaxed it. r²SCAN in our DFT code at 500 eV (PAW, Γ point, dipole correction) then relaxed it for up to 12 steps, towards 0.12 eV/Å. Atoms tagged 0 stayed where the potentials put them, and those tagged 2 moved as one body. The undoped stacks' and crystalline oxides' values were calculated beforehand in our DFT code, with the same PAW files. A threshold shift is the vacuum step of a blank, which is the same stack with a layer of HfO₂, less this stack's. The learned potential is poor for open 4f shells, so it melted La in place of Pr, and only the DFT relaxation tells the two apart. There Pr is trivalent, with its 4f electrons held in the core, so their levels are left out of the gap.", "check_against_measurements": "This method missed its check: for six elements, differences between mean shifts were 0.32 V off, where 0.25 was allowed and predicting no change gives 0.44. That supports a large change's direction, and not its size. The other quantities are unchecked. No measured shift was compared for Ca. No measured shift was compared for Pr.", "limits": "There is no silicon channel, gate metal or fixed charge, and the layer was put at the interface by hand. The potentials have no explicit long-range electrostatics. PET-MAD's energies favour large dipoles more than r²SCAN's do, so it probably exaggerates differences between layers. The slab's free faces can set its gap. The melt's height is fixed by an assumed volume for each oxide, which the added thickness mostly repeats.", "note": "This is one small glass. Its step scatters from glass to glass by 0.6 to 1.2 V, depending on the layer, so only the mean of many is a prediction. A state's shares are as our DFT code divides it among the atoms, and another division would give other shares.", "caution": "Some of these results are doubtful; see the notes after them.", "zero_of_the_shifts": "The blank only adds HfO₂ to HfO₂, which should shift nothing, yet its vacuum step lies 0.26 ± 0.05 V from that of the stack with no layer, for an unknown cause. So the zero of these shifts is unsure by about that much, and those from the blank were mostly more negative than the measured ones.", "threshold_shift_of_all_cells_V": {"mean": -0.807, "standard_error": 0.086, "cells": 125, "mean_from_the_stack_with_no_layer": -0.549}, "r2SCAN": {"vacuum_step_hafnia_less_silica_eV": -0.575, "slab_gap_eV": 4.321, "highest_filled_state_shares": {"O": 0.95, "Si": 0.0, "Hf": 0.05, "Pr": 0.0, "Ca": 0.0}, "lowest_empty_state_shares": {"O": 0.59, "Si": 0.09, "Hf": 0.12, "Pr": 0.16, "Ca": 0.04}, "threshold_shift_V": -0.715, "largest_force_left_eV_per_angstrom": 0.117, "dopants": {"Ca": {"effective_coordination_number": 4.74, "oxygen_bond_angstrom": 2.345, "share_of_its_oxygens_on_Si": 0.44, "share_of_its_oxygens_on_Hf": 0.56}, "Pr": {"effective_coordination_number": 5.88, "oxygen_bond_angstrom": 2.441, "share_of_its_oxygens_on_Si": 0.55, "share_of_its_oxygens_on_Hf": 0.5}}, "Si_O_Si_bridges": 42, "oxygens_on_one_Si": 12, "O_O_bonds": 0}, "structure_from_the_learned_potentials": {"cell_angstrom": [10.5, 10.5, 29.0], "elements": "O Si O Si O O O Si Si Si Si O O O O O O O Si O O O O O O O O Si Si O O O Si Si Si Si O O O O O Si O Si Si O O Si O O O Si Si Si O O Si O O O O O O O O O O Si Si O O Si O O O Hf Hf O O O O Hf Hf O O Hf O O O Hf Hf O Hf O O O O O O Hf Hf Hf O Hf Hf O O O O O O O O O Hf Hf Hf O O O O Hf Hf O O O Hf O O Hf O Hf Hf O Hf O O O O Hf O O O O Pr Ca Pr O O Pr Pr O Ca Ca O O O O O Ca O O", "tags": "000111001000100001110011001000101100001100001110000111111100111110111110122111221122221221111121112222111211111111122221222222111121212122122222111111111111111111", "positions_angstrom": [[5.39, 8.342, 5.801], [2.246, 3.444, 5.885], [2.34, 6.485, 7.869], [3.572, 9.15, 10.681], [8.753, 4.909, 10.609], [5.943, 9.904, 12.645], [1.194, 2.421, 5.168], [0.856, 8.887, 6.384], [7.265, 4.51, 9.986], [4.861, 2.137, 6.5], [2.404, 6.354, 6.24], [0.125, 1.775, 7.493], [9.831, 9.23, 10.22], [1.341, 10.381, 5.946], [5.27, 7.155, 8.117], [6.27, 3.005, 6.512], [5.158, 4.375, 8.36], [3.879, 2.852, 10.397], [2.756, 1.714, 10.753], [6.441, 2.479, 14.697], [3.773, 2.955, 5.593], [7.704, 4.504, 8.396], [7.919, 0.994, 13.191], [4.213, 6.22, 12.501], [3.962, 6.274, 5.872], [1.108, 8.76, 7.981], [2.467, 8.142, 10.06], [6.443, 4.4, 7.364], [5.823, 9.786, 6.415], [7.312, 9.922, 5.826], [7.643, 0.073, 10.606], [1.628, 7.661, 5.645], [7.009, 3.936, 14.177], [7.437, 1.162, 14.801], [0.986, 2.712, 8.473], [5.941, 8.342, 8.972], [6.418, 5.698, 6.372], [5.719, 9.681, 8.044], [3.375, 0.23, 10.423], [0.07, 0.269, 12.264], [4.353, 1.982, 8.051], [0.433, 1.247, 5.989], [5.031, 0.62, 5.942], [8.786, 10.09, 6.379], [10.122, 9.314, 11.861], [5.044, 8.61, 10.281], [3.478, 9.042, 12.309], [1.553, 7.498, 8.883], [9.752, 8.802, 6.116], [9.444, 0.815, 5.527], [1.853, 4.984, 5.55], [5.721, 5.792, 12.344], [10.392, 5.094, 10.192], [4.52, 9.716, 13.399], [8.539, 9.027, 12.492], [2.252, 2.079, 12.214], [7.472, 10.256, 12.214], [6.442, 3.05, 10.041], [0.121, 3.906, 9.12], [8.699, 10.322, 7.994], [7.527, 8.288, 9.292], [6.33, 5.591, 10.785], [6.821, 10.314, 15.418], [0.367, 6.534, 9.544], [1.516, 1.846, 9.709], [2.088, 3.343, 7.484], [0.452, 4.915, 11.692], [8.456, 9.647, 9.473], [4.964, 2.997, 9.235], [5.95, 4.286, 13.006], [8.636, 1.64, 15.771], [5.295, 6.881, 6.515], [3.825, 0.458, 14.148], [7.828, 0.468, 23.828], [7.499, 9.218, 22.015], [5.191, 5.663, 19.745], [2.939, 9.903, 15.824], [1.008, 7.502, 20.261], [10.268, 0.473, 23.777], [4.971, 9.224, 21.819], [1.828, 5.249, 17.801], [10.461, 2.178, 19.646], [1.137, 3.968, 22.304], [2.576, 3.966, 23.83], [5.018, 7.472, 23.777], [8.973, 5.718, 23.404], [0.895, 3.965, 20.177], [7.827, 3.968, 23.832], [2.25, 2.218, 22.016], [5.128, 2.281, 19.556], [0.06, 8.194, 16.157], [9.284, 5.775, 18.635], [5.495, 4.275, 16.897], [6.131, 3.927, 20.274], [2.577, 0.467, 23.83], [6.879, 4.905, 15.499], [5.776, 0.333, 19.776], [0.837, 0.433, 20.092], [7.5, 2.219, 22.017], [3.722, 5.717, 23.405], [3.723, 9.216, 23.404], [6.387, 3.969, 22.305], [10.173, 6.54, 14.958], [0.568, 5.774, 19.352], [7.859, 7.211, 18.515], [2.249, 9.218, 22.015], [0.559, 2.782, 17.762], [6.276, 7.45, 20.142], [6.795, 6.728, 13.195], [6.481, 5.696, 18.163], [6.016, 2.495, 17.756], [3.823, 7.149, 19.284], [0.748, 2.984, 14.636], [3.258, 1.968, 19.094], [2.585, 3.102, 17.635], [1.136, 0.468, 22.304], [8.973, 2.218, 23.405], [10.268, 3.973, 23.774], [10.222, 2.225, 21.82], [2.574, 1.277, 16.443], [7.828, 7.468, 23.829], [1.137, 7.468, 22.302], [8.973, 9.218, 23.404], [2.577, 7.466, 23.828], [10.221, 9.227, 21.818], [10.221, 5.727, 21.818], [4.966, 8.942, 19.317], [8.682, 1.735, 19.196], [6.292, 8.682, 17.906], [2.959, 6.957, 17.363], [2.25, 5.716, 22.015], [0.094, 9.153, 19.416], [6.387, 7.468, 22.304], [10.117, 9.96, 17.561], [6.386, 0.467, 22.303], [8.574, 4.055, 13.748], [7.5, 5.717, 22.018], [10.268, 7.473, 23.775], [3.586, 9.104, 17.625], [3.722, 2.217, 23.406], [4.972, 2.224, 21.821], [5.017, 3.972, 23.777], [5.018, 0.469, 23.776], [4.971, 5.726, 21.82], [9.181, 6.407, 12.89], [9.86, 4.336, 15.85], [10.412, 2.529, 12.626], [8.487, 7.803, 16.686], [4.416, 8.663, 14.635], [6.324, 7.598, 15.486], [7.718, 0.266, 17.8], [2.159, 7.69, 15.685], [2.435, 7.181, 13.338], [3.069, 2.568, 14.268], [0.814, 7.67, 17.924], [3.783, 3.674, 16.081], [4.579, 6.296, 16.457], [1.008, 9.782, 15.258], [0.406, 8.015, 12.389], [0.282, 1.197, 16.125], [8.698, 8.747, 19.466], [4.186, 4.312, 18.602]]}, "structure_after_r2SCAN": {"cell_angstrom": [10.5, 10.5, 29.0], "elements": "O Si O Si O O O Si Si Si Si O O O O O O O Si O O O O O O O O Si Si O O O Si Si Si Si O O O O O Si O Si Si O O Si O O O Si Si Si O O Si O O O O O O O O O O Si Si O O Si O O O Hf Hf O O O O Hf Hf O O Hf O O O Hf Hf O Hf O O O O O O Hf Hf Hf O Hf Hf O O O O O O O O O Hf Hf Hf O O O O Hf Hf O O O Hf O O Hf O Hf Hf O Hf O O O O Hf O O O O Pr Ca Pr O O Pr Pr O Ca Ca O O O O O Ca O O", "tags": "000111001000100001110011001000101100001100001110000111111100111110111110122111221122221221111121112222111211111111122221222222111121212122122222111111111111111111", "positions_angstrom": [[5.39, 8.342, 5.801], [2.246, 3.444, 5.885], [2.34, 6.485, 7.869], [3.598, 9.095, 10.696], [8.775, 4.892, 10.609], [6.079, 9.687, 12.586], [1.194, 2.421, 5.168], [0.856, 8.887, 6.384], [7.296, 4.471, 9.978], [4.861, 2.137, 6.5], [2.404, 6.354, 6.24], [0.125, 1.775, 7.493], [9.89, 9.118, 10.148], [1.341, 10.381, 5.946], [5.27, 7.155, 8.117], [6.27, 3.005, 6.512], [5.158, 4.375, 8.36], [3.917, 2.812, 10.391], [2.806, 1.659, 10.714], [6.639, 2.318, 14.695], [3.773, 2.955, 5.593], [7.704, 4.504, 8.396], [8.035, 0.82, 13.182], [4.342, 5.994, 12.563], [3.962, 6.274, 5.872], [1.108, 8.76, 7.981], [2.492, 8.114, 10.044], [6.443, 4.4, 7.364], [5.823, 9.786, 6.415], [7.312, 9.922, 5.826], [7.743, -0.006, 10.611], [1.628, 7.661, 5.645], [7.218, 3.731, 14.048], [7.586, 0.946, 14.805], [0.986, 2.712, 8.473], [5.941, 8.342, 8.972], [6.418, 5.698, 6.372], [5.719, 9.681, 8.044], [3.406, 0.169, 10.413], [0.165, 0.111, 12.192], [4.353, 1.982, 8.051], [0.433, 1.247, 5.989], [5.031, 0.62, 5.942], [8.786, 10.09, 6.379], [10.218, 9.159, 11.789], [5.068, 8.579, 10.284], [3.562, 8.888, 12.307], [1.553, 7.498, 8.883], [9.752, 8.802, 6.116], [9.444, 0.815, 5.527], [1.853, 4.984, 5.55], [5.85, 5.621, 12.317], [10.415, 5.076, 10.194], [4.698, 9.445, 13.377], [8.655, 8.853, 12.437], [2.323, 1.968, 12.186], [7.597, 10.089, 12.2], [6.484, 3.0, 9.991], [0.121, 3.906, 9.12], [8.699, 10.322, 7.994], [7.536, 8.259, 9.244], [6.328, 5.544, 10.717], [6.952, 10.094, 15.378], [0.388, 6.512, 9.549], [1.548, 1.843, 9.696], [2.088, 3.343, 7.484], [0.498, 4.816, 11.669], [8.507, 9.582, 9.45], [4.992, 2.985, 9.228], [6.2, 4.075, 12.844], [8.831, 1.346, 15.744], [5.295, 6.881, 6.515], [4.044, 0.167, 14.177], [8.211, -0.1, 23.632], [7.883, 8.65, 21.818], [5.53, 5.132, 19.557], [3.172, 9.521, 15.793], [1.34, 6.948, 20.071], [10.652, -0.096, 23.581], [5.354, 8.656, 21.622], [2.109, 4.789, 17.734], [10.759, 1.607, 19.487], [1.52, 3.399, 22.107], [2.96, 3.398, 23.634], [5.401, 6.904, 23.58], [9.357, 5.15, 23.207], [1.247, 3.403, 19.998], [8.211, 3.399, 23.636], [2.634, 1.649, 21.819], [5.472, 1.761, 19.375], [0.314, 7.827, 16.042], [9.57, 5.237, 18.372], [5.75, 3.76, 16.713], [6.498, 3.399, 20.078], [2.961, -0.102, 23.633], [7.05, 4.701, 15.351], [6.147, -0.192, 19.588], [1.19, -0.125, 19.898], [7.883, 1.651, 21.82], [4.105, 5.149, 23.208], [4.106, 8.648, 23.207], [6.77, 3.401, 22.108], [10.514, 6.179, 14.831], [0.796, 5.214, 19.247], [8.145, 6.706, 18.3], [2.633, 8.65, 21.819], [0.804, 2.334, 17.643], [6.639, 6.902, 19.953], [6.953, 6.53, 13.143], [6.771, 5.186, 17.948], [6.32, 1.987, 17.571], [4.153, 6.642, 19.18], [0.9, 2.658, 14.601], [3.586, 1.464, 18.979], [2.839, 2.639, 17.585], [1.52, -0.1, 22.108], [9.357, 1.65, 23.209], [10.652, 3.405, 23.577], [10.606, 1.657, 21.623], [2.751, 0.874, 16.392], [8.212, 6.899, 23.633], [1.521, 6.9, 22.105], [9.356, 8.649, 23.208], [2.961, 6.898, 23.631], [10.605, 8.659, 21.622], [10.604, 5.158, 21.622], [5.264, 8.424, 19.207], [8.982, 1.17, 19.102], [6.548, 8.17, 17.746], [3.174, 6.537, 17.315], [2.633, 5.148, 21.819], [0.38, 8.616, 19.276], [6.77, 6.9, 22.107], [10.36, 9.502, 17.41], [6.77, -0.101, 22.107], [8.785, 3.822, 13.651], [7.884, 5.149, 21.821], [10.652, 6.905, 23.578], [3.839, 8.672, 17.588], [4.106, 1.649, 23.209], [5.356, 1.655, 21.625], [5.401, 3.404, 23.58], [5.402, -0.099, 23.579], [5.354, 5.158, 21.624], [9.336, 6.239, 12.902], [10.132, 4.029, 15.871], [10.52, 2.373, 12.589], [8.703, 7.376, 16.48], [4.62, 8.339, 14.556], [6.418, 7.149, 15.459], [7.969, -0.255, 17.654], [2.419, 7.342, 15.636], [2.507, 6.949, 13.301], [3.154, 2.198, 14.244], [1.027, 7.205, 17.78], [3.988, 3.224, 15.994], [4.741, 5.82, 16.393], [1.273, 9.405, 15.11], [0.501, 7.853, 12.298], [0.472, 0.804, 15.986], [8.992, 8.197, 19.287], [4.512, 3.782, 18.463]]}, "notes_on_the_results": {"known_limit": "Where our DFT code holds a lanthanide's 4f shell in the core, it uses pslibrary's PAW files with an added f projector. That projector was set by agreement with VASP, so a repeat in VASP isn't wholly independent. "}, "run_times": ["melt and quench of 2 cells with the learned potential PET-MAD, 64 runs (162 atoms): 2,072 to 5,404 s each on 4 vCPUs (AMD EPYC, Intel Xeon).", "r²SCAN relaxation in our DFT code, 126 runs (162 atoms): 146 to 1,388 s each on 16 vCPUs (AMD EPYC, Intel Xeon).", "HSE06 single point in our DFT code, 4 runs (162 atoms): 453 to 1,267 s each on 16 vCPUs (AMD EPYC, Intel Xeon)."]}